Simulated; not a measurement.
{"formula": "KGaAs2O7", "space_group": "P-1", "property": "Bader charges", "method": {"name": "r²SCAN, with Bader's analysis of the density", "program": "our DFT code", "known_error": "In our tests on over 100 crystals, our DFT code's and VASP's mean charges of an element differed by 0.01 e in the median, and by about 0.3 e at most, in perchlorates, where our DFT code's match a calculation with all the electrons."}, "notes": ["Sites are numbered by element in the order of the structure's list, and are given only where an element's atoms differ by 0.05 e or more.", "A Bader charge is not an oxidation state: in a salt it's usually smaller, and in an alloy it also counts how the atoms share the space.", "Our own script averages the atoms' charges, and gives any maximum of the density on a bond between two like atoms of a non-metal or metalloid to those atoms.", "The remaining notes are on the crystal's structure and ground state.", "The gap in r²SCAN is typically 20 to 30% too narrow, by our tests."], "values": {"mean_charges_e": {"K": 0.89, "Ga": 2.11, "As": 2.83, "O": -1.24}, "charges_of_unlike_sites_e": {"O1": -1.25, "O2": -1.22, "O3": -1.2, "O4": -1.26, "O5": -1.24, "O6": -1.24, "O7": -1.26}, "mean_basin_volumes_Å3": {"K": 20.4, "Ga": 6.8, "As": 7.8, "O": 15.5}}, "structure": {"cell": {"a": 6.293, "b": 6.381, "c": 8.195, "alpha": 96.24, "beta": 104.06, "gamma": 103.8}, "sites": [["K", "1a", 0, 0, 0], ["K", "1b", 0, 0, 0.5], ["Ga", "2i", 0.3757, 0.6926, 0.2242], ["As", "2i", 0.1735, 0.4652, 0.8096], ["As", "2i", 0.4829, 0.2457, 0.3343], ["O", "2i", 0.0913, 0.6964, 0.2807], ["O", "2i", 0.208, 0.6513, 0.9788], ["O", "2i", 0.2318, 0.6157, 0.6477], ["O", "2i", 0.3112, 0.3767, 0.2225], ["O", "2i", 0.334, 0.2895, 0.83], ["O", "2i", 0.4272, 0.0025, 0.213], ["O", "2i", 0.4476, 0.2363, 0.5286]], "relaxed_in": "r²SCAN", "starting_structure": "a measured one from the Crystallography Open Database"}, "ground_state": {"method": "r²SCAN", "program": "our DFT code", "energy_above_hull_meV_per_atom": 0, "magnetic_order": "none"}, "run_times": {"this_property": ["Our DFT code, r²SCAN single point with Bader charges (22 atoms, 120 k-points): 21 s on 16 vCPUs (AMD EPYC)."]}}